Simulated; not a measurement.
{"formula": "Tm2Te3", "space_group": "Fddd", "property": "Bader charges", "method": {"name": "r²SCAN+rVV10, with Bader's analysis of the density", "program": "our DFT code", "known_error": "In our tests on ten compounds of lanthanides with 4f in the core, our DFT code's charge on the lanthanide was 0.03 to 0.08 e higher than VASP's, and no other element's differed by more."}, "notes": ["A Bader charge is not an oxidation state: in a salt it's usually smaller, and in an alloy it also counts how the atoms share the space.", "Our own script averages the atoms' charges, and gives any maximum of the density on a bond between two like atoms of a non-metal or metalloid to those atoms.", "The values leave out spin–orbit coupling.", "The remaining notes are on the crystal's structure and ground state.", "Tm is calculated as trivalent, with its 4f electrons held in the core, so their moment and levels are left out. Its PAW file is pslibrary's, regenerated with an added f projector that was set by agreement with VASP.", "Tm's empty 4f level may really lie below the conduction band, and narrow the gap.", "Without spin–orbit coupling, a narrow gap in r²SCAN+rVV10 of a compound of Sb, Te, Hg or Tl can be too wide as well as too narrow.", "With spin–orbit coupling a gap in r²SCAN+rVV10 is usually too narrow, so it needn't be nearer the real one than the gap without.", "The ground state's values with spin–orbit coupling are our DFT code's without it, plus the changes that VASP finds in r²SCAN, since our DFT code can't add it with our PAW files that hold 4f electrons in the core."], "caution": "The crystal's structure or ground state is in some doubt; see the notes after the results.", "values": {"mean_charges_e": {"Tm": 1.79, "Te": -1.19}, "mean_basin_volumes_Å3": {"Tm": 16.3, "Te": 44.1}}, "structure": {"origin_choice": 2, "cell": {"a": 8.553, "b": 12.073, "c": 25.591}, "sites": [["Tm", "16g", 0.125, 0.125, 0.0422], ["Tm", "16g", 0.125, 0.125, 0.3753], ["Te", "16e", 0.378, 0.125, 0.125], ["Te", "32h", 0.1245, 0.3756, 0.2082]], "relaxed_in": "r²SCAN+rVV10", "starting_structure": "a calculated one from the Materials Project"}, "ground_state": {"method": "r²SCAN+rVV10", "program": "our DFT code", "energy_above_hull_meV_per_atom": 0, "magnetic_order_without_4f_moments": "none"}, "notes_on_the_results": {"notes": ["The remaining notes are on the crystal's structure and ground state.", "Learned potentials relaxed some other structures of this formula and put them higher, and DFT didn't calculate them, so one may still be lower.", "The ground state's band edges weren't searched for again with spin–orbit coupling, so its gap with that may be too wide."]}, "run_times": {"this_property": ["Our DFT code, r²SCAN+rVV10 single point with Bader charges (20 atoms, 75 k-points): 27 s on 16 vCPUs (AMD EPYC)."]}}